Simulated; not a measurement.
{"formula": "Sc2Fe3Cu", "space_group": "P6_3/mmc", "property": "electric field gradients and quadrupole couplings", "method": {"name": "r²SCAN", "program": "dft", "known_error": "In our tests on 74 crystals, none a known magnet or with a U, 83 quadrupole couplings lay typically 10% from the measured ones, but small ones can be far off, and in four salts with nearly degenerate d orbitals Fe's Mössbauer splittings were mostly 1.6 to 3 times too large."}, "notes": ["The gradients are for atoms at rest. Vzz is the tensor's principal value of largest size. A coupling is the size of eQVzz/h, for the isotope's tabulated quadrupole moment Q (Stone, IAEA, INDC(NDS)-0833, 2021).", "The gradients are those of the magnetic state, whose order, uneven filling of the orbitals or slight distortion can give a site a gradient or an asymmetry that the structure's symmetry forbids. Where it makes a site's atoms differ, the largest is given. An NQR line leaves out the hyperfine field of that order, which would split it.", "The remaining notes are on the crystal's structure and ground state.", "r²SCAN puts the magnetic metals Cr, Fe and Co too low in energy beside many of their compounds, so one that has been made can seem unstable, most of all where that element is among its competing phases.", "r²SCAN can give a metal moments that are too large, or that the real one lacks, and can choose the wrong order."], "caution": "Some of these results are doubtful; see the notes after them.", "values": {"sites": {"Sc": {"Vzz_1e21_V_per_m2": -1.45, "asymmetry": 0.0, "isotope": "45Sc", "quadrupole_coupling_size_MHz": 7.7, "highest_NQR_line_MHz": 1.65}, "Fe": {"Vzz_1e21_V_per_m2": -4.77, "asymmetry": 0.34}, "Cu": {"Vzz_1e21_V_per_m2": -3.82, "asymmetry": 0.0, "Vzz_axis": "along c", "isotope": "63Cu", "quadrupole_coupling_size_MHz": 20.3, "highest_NQR_line_MHz": 10.2}}}, "structure": {"cell": {"a": 4.957, "c": 8.315}, "sites": [["Sc", "4f", "1/3", "2/3", 0.0638], ["Fe", "6h", 0.83, 0.66, 0.25], ["Cu", "2a", 0, 0, 0]], "relaxed_in": "r²SCAN", "starting_structure": "a calculated one from the Alexandria database"}, "ground_state": {"method": "r²SCAN", "program": "dft", "energy_above_hull_meV_per_atom": 66, "magnetic_order": "ferrimagnetic"}, "notes_on_the_results": {"notes": ["By Löwdin's projections, Cu's d orbitals hold 9.66 electrons, and dxy + dx²−y² − (dxz + dyz)/2 − dz² is +0.02, with z along the axis of Vzz. These counts move charge from anions to cations, so they compare only between sites with like neighbours, and to about 0.03 electron. A positive imbalance makes Vzz more positive, but uneven p orbitals, which aren't counted, often outweigh it.", "At Sc and Fe, a coarser mesh of k-points may change the gradient by up to a quarter, or by 0.04 × 10²¹ V/m² where it is small."]}, "run_times": {"this_property": ["r²SCAN single point with electric field gradients, 2 runs (12 atoms, spin-polarised): 41 s (600 k-points) and 47 s (1,352 k-points) on 16 vCPUs (Intel Xeon).", "r²SCAN single point (12 atoms, 600 k-points, spin-polarised): 66 s on 16 vCPUs (Intel Xeon).", "Together these used 41 vCPU-minutes."]}}